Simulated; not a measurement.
{"formula": "NaLaTi2O6", "space_group": "Pmn2_1", "property": "refractive index and optical absorption", "method": {"name": "r²SCAN by independent particles, moved to HSE06's gap, without excitons, local fields, phonons or spin–orbit coupling", "program": "dft", "known_error": "In our tests on 54 crystals with direct gaps over 1.2 eV, it missed the refractive index measured below the gap by 3% on average, while Abbe numbers were about a quarter too high, and absorption near the edge was often only half the measured."}, "notes": ["r²SCAN misplaces the f levels of La, so the transitions from or to them are unreliable.", "The onsets share the error of HSE06's gap. In our tests on 25 oxides of early transition metals to which it gave 2 to 4 eV, HSE06 missed the measured gap, mostly an edge of absorption, by 0.4 eV on average, and was usually too wide.", "The remaining notes are on the crystal's structure and ground state.", "The gap in r²SCAN is typically 20 to 30% too narrow, by our tests."], "values": {"refractive_index_at_long_wavelengths": 2.25, "electronic_permittivity": 5.08, "refractive_index_at_589_nm": 2.34, "refractive_index_at_589_nm_by_polarisation": {"along a": 2.35, "along b": 2.35, "along c": 2.33}, "birefringence_at_long_wavelengths": 0.011, "birefringence_at_589_nm": 0.015, "abbe_number": 19, "onset_of_direct_absorption_at_1_per_μm_eV": 3.84, "onset_above_band_gap_eV": 0.17, "onset_of_direct_absorption_at_10_per_μm_eV": 4.16, "direct_absorption_at_589_nm_per_μm": 0, "efficiency_of_an_ideal_solar_cell_0.5_μm_thick_by_direct_absorption_percent": 0.2}, "structure": {"cell": {"a": 7.712, "b": 5.481, "c": 5.455}, "sites": [["Na", "2a", 0, 0.2332, 0], ["La", "2a", 0, 0.7258, 0.4937], ["Ti", "4b", 0.2481, 0.2456, 0.4925], ["O", "2a", 0, 0.2581, 0.5622], ["O", "2a", 0, 0.7585, 0.9439], ["O", "4b", 0.2199, 0.971, 0.2835], ["O", "4b", 0.2192, 0.4736, 0.2306]], "relaxed_in": "r²SCAN", "starting_structure": "a calculated one from the Alexandria database"}, "ground_state": {"method": "r²SCAN", "program": "dft", "energy_above_hull_meV_per_atom": 23, "magnetic_order": "none"}, "notes_on_the_results": {"notes": ["Every transition is moved up by 1.11 eV, which makes the least direct gap 3.74 eV, as in HSE06. The band gap in HSE06 is 3.68 eV, and without phonons nothing is absorbed between the two.", "The transition across r²SCAN's least direct gap, at Γ, is forbidden or nearly so: its Kane energy 2|p|²/m is under 0.01 eV. The first transition at that point whose mean Kane energy is 1 eV or more lies 0.21 eV higher.", "The polarisations' onsets lie close together: their spread, from where one reaches 1 per μm to where all do, is 0.04 eV.", "Up to 11 eV, the mean ε₂, smoothed by 0.1 eV, has peaks of 9.0 at 5.8 eV and 5.4 at 9.6 eV.", "The remaining notes are on the crystal's structure and ground state.", "The crystal lies 23 meV per atom above another structure of this formula, one from our own calculations in space group Pmc2_1."]}, "run_times": {"this_property": ["HSE06 single point with band energies (20 atoms, 54 k-points, bands at 7 k-points): 65 s on 16 vCPUs (Intel Xeon).", "r²SCAN single point with independent-particle optics (20 atoms, 72 k-points, 36-point k-mesh for the optics, 178 bands, k·p interpolation between the k-points): 2.5 min on 4 vCPUs (Intel Xeon).", "r²SCAN single point with independent-particle optics (20 atoms, 72 k-points, 1 k-point for the optics, 74 empty bands): 60 s on 4 vCPUs (Intel Xeon).", "Together these used 31 vCPU-minutes."]}}